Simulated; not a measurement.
{"formula": "SrAg2Ta2O7", "space_group": "Immm", "property": "point defect", "of": {"defect": "Sr vacancy"}, "method": {"name": "r²SCAN supercell at one k-point, searched from several starting structures in PBEsol, corrected for its size, and set against HSE06's band edges", "program": "VASP 6.6.1, with our DFT code for the band edges and the permittivity, and pydefect 0.10.1 for the correction"}, "notes": ["Charges from +2 to −2 were calculated, in a supercell of 108 atoms whose images lie 11.9 Å apart. There, at one mean-value k-point, away from Γ, VASP relaxed 15 defect structures with PBEsol, and then, with r²SCAN, the best at each charge that the defect held. A relaxation stops, often at its first step in the second functional, once it is predicted to gain under 4 meV more in the first or 8 meV in the second, and that gain is counted. One that runs out of steps may have up to 50 meV left. The size correction (after Kumagai and Oba) uses a static permittivity of 37 to 148 by axis.", "The band edges are HSE06's, by our DFT code, 2.6 eV apart. Aligned by the mean electrostatic potential, HSE06's valence-band top lies 0.78 eV below r²SCAN's, and its conduction-band bottom 0.45 eV above r²SCAN's, whose gap is 1.41 eV with the supercell's settings. These values leave out spin–orbit coupling, which narrows the ground state's gap by 0.03 eV. Unless it is said below, a deep level stays put while those edges move, so its depth changes by that edge's shift.", "The remaining notes are on the crystal's structure and ground state.", "r²SCAN puts Cu's and Ag's filled d levels too high, so such a compound's gap is typically 0.8 to 1.5 eV too narrow, and can close."], "caution": "Some of these results are doubtful; see the notes after them.", "values": {"stable_charges": null, "transition_levels": null, "formation_energy_with_fermi_level_at_valence_band_top_eV": null, "formation_energy_with_fermi_level_in_mid_gap_eV": null}, "structure": {"cell": {"a": 3.959, "b": 3.968, "c": 21.188}, "sites": [["Ag", "4i", 0, 0, 0.2464], ["Sr", "2b", 0, 0.5, 0.5], ["Ta", "4j", 0.5, 0, 0.4023], ["O", "2d", 0.5, 0, 0.5], ["O", "4i", 0, 0, 0.0884], ["O", "4i", 0, 0, 0.4119], ["O", "4j", 0.5, 0, 0.3127]], "relaxed_in": "r²SCAN", "starting_structure": "a calculated one from the Alexandria database"}, "ground_state": {"method": "r²SCAN", "program": "our DFT code", "energy_above_hull_meV_per_atom": 56, "magnetic_order": "none"}, "notes_on_the_results": {"notes": ["The defect's levels aren't settled, since at a charge of 0 the whole cell rearranged. Started from the same rearrangement, the perfect supercell falls by 2.43 eV in PBEsol, so at the search's rough settings the crystal itself isn't stable.", "The study goes on without counting those runs of the defect, so none of the numbers below is settled. That leaves no calculated state at a charge of 0, though one there may be stable. It may lie far lower, so any formation energy below may be far too high, and any charge beyond those that were calculated is a guess. As the Fermi level rises through the gap, the defect's charge goes from 0 to −1, then −2. (0/−1) isn't settled: at a charge of 0, a state that holds its hole may be missing. (−1/−2) isn't settled: at a charge of −1, not every starting structure settled in the search for a distortion that traps its hole. It isn't known whether the defect can turn positive.", "At a charge of −2, its 12 nearest O (at first 2.72 to 2.80 Å away) move about 0.1 Å outwards.", "Formation energy, not settled: 0.78 eV with the Fermi level in mid-gap (3.40 eV or less at the valence-band top and −1.86 eV at the conduction-band bottom), with a chemical potential, counted from the element at 0 K, of −7.48 eV for Sr, in equilibrium with solid Ag₂O from the Materials Project, solid SrTa₂O₆ from the Materials Project, solid Ag₃O from the Materials Project and solid SrTa₄O₁₁ from the Materials Project. By these energies the crystal can't form from O₂ at 1000 K and 1 bar (−1.10 eV for O), so, of the growths that its competing phases allow, the one that needs the least of that gas is taken, whether or not it is the best. Under the conditions that favour it least, it costs 0.81 eV more. Where the energy is below zero, the defect would form until it had moved the Fermi level. These energies put the crystal 56 meV per atom above its competing phases of other formulas, so it is taken as level with them, which narrows the chemical potentials' range or fixes them.", "At a charge of +2 and 0 at least one starting structure didn't settle, or rearranged the whole cell, and is left out. At a charge of 0 or above, the vacancy's holes can bond the anions around it in many ways. So further starting structures brought those anions together, or moved one towards the empty site. The most promising new structures, if any, were also relaxed in r²SCAN, and count where it finds them clearly lower. A still lower one isn't ruled out.", "These further numbers aren't settled. A state at a charge of 0 isn't counted, since the whole cell rearranged. If it is counted, then by r²SCAN's own states, at 0 and −2, (0/−2) lies 1.26 eV above the valence-band top. A rearranged cell's energy may include the 2.43 eV that the perfect supercell gains too. At a charge of −1 the search for a trapped hole found one that is bound by 1.02 eV, but without the hole that structure didn't settle. The distortion that traps the hole costs 0.96 eV, so that its light would peak at 0.66 eV. With a calculated band mass of 1.6 free-electron masses, a hydrogen-like model would bind the hole at a charge of −1 by roughly 0.012 eV."], "on_the_method": {"known_error": "This sort of defect wasn't checked systematically, but donors' levels deeper than 0.1 eV were 0.4 eV from measured ones on average, and anion vacancies' 0.6 eV; formation energies were 0.5 eV off for Schottky and Frenkel pairs, nearly all in halides, and a like calculation of neutral oxygen vacancies was 0.8 eV off."}}, "run_times": {"this_property": ["Our DFT code, r²SCAN single point, 2 runs (12 atoms): 8 s (64 k-points) and 13 s (240 k-points) on 4 vCPUs (AMD EPYC).", "Our DFT code, HSE06 single point with band energies (12 atoms, 147 k-points, bands at 2 k-points): 86 s on 16 vCPUs (AMD EPYC).", "Our DFT code, r²SCAN single point with band energies (12 atoms, 144 k-points, bands at 4 k-points): 9 s on 4 vCPUs (AMD EPYC).", "Our DFT code, r²SCAN DFPT Γ-point phonons, permittivity and Born charges with their ground state (12 atoms, 96 k-points, further k-points of its own for the field's response): 44 s on 16 vCPUs (AMD EPYC).", "Our DFT code, r²SCAN DFPT Γ-point phonons with their ground state (12 atoms, 432 k-points): 69 s on 16 vCPUs (AMD EPYC).", "pydefect, finite-size charge corrections, 15 runs: 2 to 16 s each on 4 vCPUs, summing to 72 s.", "Its runs, timed or not, include those on the perfect crystal, and any on an element, but not those behind its hull of competing phases."]}}